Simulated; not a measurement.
{"material": "amorphous SiO₂/largely crystalline HfO₂ with an oxide layer of 75% Ti and 25% Dy", "family": "dipole layers between amorphous silica and largely crystalline hafnia", "design": {"dopant": "Dy", "codopant": "Ti", "share": 75}, "added_cations_1e14_per_cm2": {"Dy": 1.81, "Ti": 5.44}, "method": "Learned potentials made this structure. NEP89 quenched the two films, and PET-MAD relaxed them, and then, with every mass set to 25 u, melted the middle of the stack at 5000 K, held it at 3200 K for 4.5 ps, cooled it to 1400 K in 9 ps and then to 100 K, and relaxed it. r²SCAN in our DFT code at 500 eV (PAW, Γ point, dipole correction) then relaxed it for up to 12 steps, towards 0.12 eV/Å. Atoms tagged 0 stayed where the potentials put them, and those tagged 2 moved as one body. The undoped stacks' and crystalline oxides' values were calculated beforehand in our DFT code, with the same PAW files. A threshold shift is the vacuum step of a blank, which is the same stack with a layer of HfO₂, less this stack's. The learned potential is poor for open 4f shells, so it melted Y in place of Dy, and only the DFT relaxation tells the two apart. There Dy is trivalent, with its 4f electrons held in the core, so their levels are left out of the gap.", "check_against_measurements": "This method missed its check: for six elements, differences between mean shifts were 0.32 V off, where 0.25 was allowed and predicting no change gives 0.44. That supports a large change's direction, and not its size. The other quantities are unchecked. Measured with Dy alone, in other stacks: about −0.25 V from a 1 nm cap, of which an unknown share reached the interface (Van Elshocht et al., Journal of Vacuum Science and Technology B 27, 209, 2009). Measured with Ti alone, in other stacks: about +0.25 V for 1 nm of its oxide (Maeng et al., Applied Physics Letters 96, 082905, 2010).", "limits": "There is no silicon channel, gate metal or fixed charge, and the layer was put at the interface by hand. The potentials have no explicit long-range electrostatics. PET-MAD's energies favour large dipoles more than r²SCAN's do, so it probably exaggerates differences between layers. The slab's free faces can set its gap. The melt's height is fixed by an assumed volume for each oxide, which the added thickness mostly repeats.", "note": "This is one small glass. Its step scatters from glass to glass by 0.6 to 1.2 V, depending on the layer, so only the mean of many is a prediction. A state's shares are as our DFT code divides it among the atoms, and another division would give other shares.", "caution": "Some of these results are doubtful; see the notes after them.", "zero_of_the_shifts": "The blank only adds HfO₂ to HfO₂, which should shift nothing, yet its vacuum step lies 0.26 ± 0.05 V from that of the stack with no layer, for an unknown cause. So the zero of these shifts is unsure by about that much, and those from the blank were mostly more negative than the measured ones. This layer's mean shift is negative from the blank and positive from the stack with no layer, so the calculation doesn't show which way it moves a threshold.", "threshold_shift_of_all_cells_V": {"mean": -0.011, "standard_error": 0.064, "cells": 127, "mean_from_the_stack_with_no_layer": 0.257}, "r2SCAN": {"vacuum_step_hafnia_less_silica_eV": -0.617, "slab_gap_eV": 2.647, "highest_filled_state_shares": {"O": 0.94, "Si": 0.0, "Hf": 0.05, "Dy": 0.01, "Ti": 0.0}, "lowest_empty_state_shares": {"O": 0.19, "Si": 0.01, "Hf": 0.02, "Dy": 0.01, "Ti": 0.77}, "threshold_shift_V": -0.876, "largest_force_left_eV_per_angstrom": 0.115, "dopants": {"Dy": {"effective_coordination_number": 5.42, "oxygen_bond_angstrom": 2.285, "share_of_its_oxygens_on_Si": 0.18, "share_of_its_oxygens_on_Hf": 0.73}, "Ti": {"effective_coordination_number": 3.93, "oxygen_bond_angstrom": 1.842, "share_of_its_oxygens_on_Si": 0.26, "share_of_its_oxygens_on_Hf": 0.58}}, "Si_O_Si_bridges": 43, "oxygens_on_one_Si": 10, "O_O_bonds": 0}, "HSE06_on_that_structure": {"vacuum_step_hafnia_less_silica_eV": -0.671, "slab_gap_eV": 3.882}, "structure_from_the_learned_potentials": {"cell_angstrom": [10.5, 10.5, 29.0], "elements": "O Si Si O O Si Si O O Si O O Si O O O O O Si O O O O O O O O O Si O O Si O O O Si Si O O O Si O O O Si O O Si O O Si Si Si O Si O O O O Si O O Si Si Si O Si Si O O O O Hf Hf O Hf Hf O O O Hf Hf O O O O O O O O O O Hf O O O Hf Hf Hf O O O O O O Hf O Hf O O O O O O O O O Hf Hf Hf O O O Hf O O O Hf O O Hf Hf Hf O O Hf O O Hf O O Hf O Hf Dy O O O O O Dy Ti O O Ti O Ti O O O O Ti O O Ti Ti O", "tags": "10001011111010010011000010101010111011110000100001011100011010100010011012111211221212221212222112122111222112121122222121111112121121222211112211111111111111111111111", "positions_angstrom": [[10.436, 0.093, 10.09], [2.773, 7.508, 6.183], [5.548, 6.995, 6.988], [3.584, 1.217, 7.928], [2.882, 0.941, 10.468], [3.217, 6.475, 8.694], [10.483, 4.865, 10.624], [1.324, 3.995, 10.818], [4.899, 10.04, 9.712], [6.264, 9.899, 10.634], [8.15, 2.317, 9.696], [2.497, 7.604, 7.783], [2.86, 1.202, 12.069], [8.548, 8.969, 6.026], [0.393, 4.509, 6.762], [9.944, 9.53, 12.54], [6.854, 7.806, 7.5], [10.115, 5.268, 9.125], [4.139, 0.932, 9.416], [2.305, 6.595, 16.589], [9.142, 8.653, 8.596], [6.147, 5.694, 6.226], [2.276, 0.732, 5.796], [8.913, 0.657, 7.563], [3.4, 5.315, 12.335], [10.33, 0.14, 5.418], [4.081, 0.53, 12.892], [8.212, 4.478, 7.469], [10.424, 0.294, 11.684], [4.796, 1.503, 5.646], [9.243, 4.091, 11.278], [2.027, 4.667, 6.716], [7.141, 5.677, 13.392], [1.303, 0.788, 12.531], [5.207, 2.086, 9.864], [0.05, 9.358, 9.016], [5.255, 3.694, 9.656], [2.947, 2.788, 12.334], [6.987, 3.423, 15.736], [1.582, 8.109, 12.331], [6.69, 4.342, 6.926], [7.545, 0.778, 5.302], [4.416, 7.71, 6.031], [2.776, 3.269, 6.306], [0.278, 8.334, 13.333], [5.593, 3.934, 8.069], [2.401, 5.958, 5.748], [9.656, 5.201, 7.578], [9.346, 6.672, 6.967], [7.373, 2.83, 12.444], [8.824, 0.057, 6.031], [2.828, 4.106, 11.404], [1.463, 7.334, 10.931], [0.886, 8.281, 9.806], [1.202, 10.078, 6.123], [2.55, 5.073, 8.204], [4.798, 6.534, 8.348], [2.822, 6.753, 10.246], [3.762, 4.11, 10.095], [6.364, 1.635, 6.059], [6.162, 4.451, 10.78], [6.475, 1.238, 7.641], [8.506, 2.658, 11.27], [3.366, 1.736, 6.413], [7.773, 1.135, 8.625], [0.888, 9.844, 7.714], [3.286, 5.893, 13.875], [8.456, 7.984, 7.291], [6.737, 3.186, 5.814], [0.128, 3.08, 15.428], [7.443, 10.331, 9.581], [1.851, 8.677, 5.53], [4.819, 3.465, 19.58], [4.636, 2.265, 23.272], [6.81, 7.892, 18.941], [8.067, 3.524, 19.55], [2.444, 6.198, 18.586], [2.885, 1.116, 23.696], [1.942, 9.493, 17.41], [6.156, 8.622, 11.598], [2.883, 10.182, 22.169], [6.388, 10.181, 22.167], [8.974, 2.485, 18.108], [4.635, 3.518, 21.69], [7.939, 4.854, 18.029], [6.388, 8.808, 23.637], [9.886, 8.807, 23.648], [8.146, 8.77, 21.685], [7.188, 10.405, 17.23], [2.883, 6.369, 23.697], [4.298, 7.146, 18.722], [4.636, 0.793, 21.881], [9.883, 4.927, 22.173], [8.135, 6.046, 21.877], [6.386, 1.116, 23.695], [1.224, 4.539, 17.92], [7.994, 9.482, 19.063], [4.635, 7.515, 23.269], [8.258, 6.507, 14.861], [1.127, 8.769, 21.685], [8.138, 3.52, 21.688], [9.741, 9.914, 19.98], [4.381, 9.344, 15.571], [4.932, 4.531, 17.738], [1.134, 0.796, 21.88], [2.882, 4.928, 22.175], [4.634, 6.043, 21.882], [1.198, 3.225, 19.527], [9.489, 0.556, 15.196], [6.387, 3.557, 23.643], [4.573, 10.252, 17.987], [8.137, 0.796, 21.877], [2.952, 9.851, 20.049], [6.388, 2.367, 19.418], [1.134, 3.518, 21.693], [2.881, 8.808, 23.637], [6.385, 6.368, 23.696], [8.137, 2.263, 23.271], [6.385, 4.929, 22.172], [4.988, 3.73, 15.837], [4.636, 8.768, 21.685], [3.576, 7.492, 14.025], [1.008, 1.315, 18.867], [8.743, 3.639, 16.537], [0.964, 8.855, 14.696], [3.199, 2.498, 19.048], [9.955, 4.226, 20.08], [8.137, 7.515, 23.268], [5.254, 3.105, 13.637], [9.881, 3.555, 23.647], [1.111, 9.501, 19.297], [4.758, 8.97, 19.54], [1.132, 7.516, 23.27], [6.345, 4.941, 20.026], [9.882, 6.364, 23.698], [9.886, 10.177, 22.171], [9.885, 1.112, 23.698], [1.133, 6.044, 21.882], [6.309, 6.103, 18.129], [4.687, 1.73, 16.263], [6.464, 0.604, 11.735], [2.528, 8.421, 15.79], [2.885, 3.558, 23.648], [1.134, 2.262, 23.275], [5.577, 8.645, 13.723], [6.319, 0.265, 14.527], [1.847, 0.928, 15.362], [2.811, 3.564, 16.045], [0.342, 6.246, 11.331], [9.228, 8.98, 17.386], [2.703, 1.16, 17.416], [6.261, 4.337, 12.638], [1.808, 5.425, 14.35], [7.642, 8.509, 14.887], [5.452, 0.121, 16.434], [9.727, 7.2, 13.674], [8.456, 9.752, 15.998], [6.74, 6.433, 16.26], [6.36, 10.123, 20.06], [2.831, 4.799, 20.044], [9.486, 1.57, 11.971], [0.444, 1.44, 14.598], [4.543, 5.267, 14.668], [1.237, 7.528, 19.208], [5.82, 1.364, 13.2], [1.386, 4.579, 15.948], [9.558, 5.362, 15.833]]}, "structure_after_r2SCAN": {"cell_angstrom": [10.5, 10.5, 29.0], "elements": "O Si Si O O Si Si O O Si O O Si O O O O O Si O O O O O O O O O Si O O Si O O O Si Si O O O Si O O O Si O O Si O O Si Si Si O Si O O O O Si O O Si Si Si O Si Si O O O O Hf Hf O Hf Hf O O O Hf Hf O O O O O O O O O O Hf O O O Hf Hf Hf O O O O O O Hf O Hf O O O O O O O O O Hf Hf Hf O O O Hf O O O Hf O O Hf Hf Hf O O Hf O O Hf O O Hf O Hf Dy O O O O O Dy Ti O O Ti O Ti O O O O Ti O O Ti Ti O", "tags": "10001011111010010011000010101010111011110000100001011100011010100010011012111211221212221212222112122111222112121122222121111112121121222211112211111111111111111111111", "positions_angstrom": [[10.457, 0.092, 10.083], [2.773, 7.508, 6.183], [5.548, 6.995, 6.988], [3.584, 1.217, 7.928], [2.898, 0.912, 10.436], [3.217, 6.475, 8.694], [10.503, 4.855, 10.615], [1.321, 3.946, 10.778], [4.927, 10.007, 9.687], [6.301, 9.891, 10.61], [8.147, 2.328, 9.683], [2.497, 7.604, 7.783], [2.881, 1.179, 12.031], [8.548, 8.969, 6.026], [0.393, 4.509, 6.762], [9.964, 9.53, 12.526], [6.854, 7.806, 7.5], [10.115, 5.268, 9.125], [4.166, 0.905, 9.4], [2.546, 6.63, 16.376], [9.142, 8.653, 8.596], [6.147, 5.694, 6.226], [2.276, 0.732, 5.796], [8.913, 0.657, 7.563], [3.497, 5.267, 12.167], [10.33, 0.14, 5.418], [4.09, 0.504, 12.847], [8.212, 4.478, 7.469], [10.412, 0.307, 11.673], [4.796, 1.503, 5.646], [9.263, 4.093, 11.276], [2.027, 4.667, 6.716], [7.238, 5.763, 13.23], [1.314, 0.787, 12.504], [5.24, 2.054, 9.835], [0.05, 9.358, 9.016], [5.249, 3.66, 9.645], [2.941, 2.764, 12.304], [7.182, 3.516, 15.453], [1.653, 8.169, 12.257], [6.69, 4.342, 6.926], [7.545, 0.778, 5.302], [4.416, 7.71, 6.031], [2.776, 3.269, 6.306], [0.369, 8.362, 13.276], [5.593, 3.934, 8.069], [2.401, 5.958, 5.748], [9.656, 5.201, 7.578], [9.346, 6.672, 6.967], [7.357, 2.876, 12.422], [8.824, 0.057, 6.031], [2.835, 4.045, 11.328], [1.497, 7.341, 10.895], [0.874, 8.245, 9.764], [1.202, 10.078, 6.123], [2.55, 5.073, 8.204], [4.798, 6.534, 8.348], [2.866, 6.774, 10.235], [3.72, 3.99, 9.996], [6.364, 1.635, 6.059], [6.09, 4.446, 10.794], [6.475, 1.238, 7.641], [8.488, 2.676, 11.267], [3.366, 1.736, 6.413], [7.773, 1.135, 8.625], [0.888, 9.844, 7.714], [3.476, 5.876, 13.688], [8.456, 7.984, 7.291], [6.737, 3.186, 5.814], [0.369, 3.052, 15.278], [7.47, 10.309, 9.54], [1.851, 8.677, 5.53], [5.054, 3.541, 19.381], [4.893, 2.354, 23.049], [7.026, 7.865, 18.835], [8.306, 3.608, 19.322], [2.686, 6.226, 18.36], [3.142, 1.206, 23.473], [2.206, 9.463, 17.264], [6.262, 8.637, 11.599], [3.14, 10.271, 21.946], [6.645, 10.27, 21.944], [9.18, 2.513, 17.908], [4.892, 3.607, 21.467], [8.113, 4.868, 17.741], [6.645, 8.897, 23.414], [10.143, 8.896, 23.425], [8.403, 8.859, 21.462], [7.452, 10.296, 17.092], [3.14, 6.458, 23.474], [4.532, 7.173, 18.495], [4.893, 0.882, 21.658], [10.14, 5.016, 21.95], [8.392, 6.135, 21.654], [6.643, 1.205, 23.472], [1.485, 4.562, 17.707], [8.262, 9.414, 19.026], [4.892, 7.604, 23.046], [8.455, 6.448, 14.706], [1.384, 8.858, 21.462], [8.395, 3.609, 21.465], [10.024, 10.003, 19.821], [4.636, 9.246, 15.465], [5.128, 4.577, 17.517], [1.391, 0.886, 21.657], [3.139, 5.018, 21.952], [4.891, 6.132, 21.659], [1.443, 3.253, 19.327], [9.713, 0.596, 15.216], [6.644, 3.646, 23.42], [4.831, 10.236, 17.809], [8.394, 0.885, 21.654], [3.2, 9.903, 19.816], [6.624, 2.453, 19.23], [1.391, 3.607, 21.47], [3.138, 8.898, 23.414], [6.642, 6.457, 23.472], [8.394, 2.352, 23.047], [6.642, 5.019, 21.949], [5.152, 3.688, 15.655], [4.893, 8.857, 21.462], [3.752, 7.465, 13.855], [1.236, 1.384, 18.648], [8.938, 3.59, 16.306], [1.049, 8.886, 14.637], [3.447, 2.538, 18.891], [10.203, 4.301, 19.839], [8.394, 7.604, 23.045], [5.263, 2.996, 13.583], [10.138, 3.644, 23.424], [1.347, 9.449, 19.138], [5.018, 8.971, 19.35], [1.389, 7.606, 23.046], [6.591, 5.024, 19.8], [10.139, 6.453, 23.474], [10.142, 10.266, 21.947], [10.142, 1.201, 23.475], [1.39, 6.133, 21.658], [6.494, 6.144, 17.904], [4.987, 1.704, 16.139], [6.496, 0.671, 11.614], [2.733, 8.444, 15.609], [3.142, 3.647, 23.425], [1.391, 2.352, 23.052], [5.887, 8.403, 13.741], [6.466, 0.125, 14.36], [2.133, 0.879, 15.272], [3.046, 3.543, 15.838], [0.426, 6.219, 11.317], [9.557, 8.912, 17.401], [3.0, 1.103, 17.336], [6.217, 4.392, 12.659], [2.019, 5.402, 14.199], [8.025, 8.49, 14.815], [5.737, 0.067, 16.265], [9.917, 7.128, 13.549], [8.815, 9.667, 15.983], [6.861, 6.571, 16.028], [6.604, 10.17, 19.845], [3.099, 4.868, 19.826], [9.461, 1.566, 11.942], [0.694, 1.374, 14.553], [4.84, 5.234, 14.324], [1.446, 7.493, 19.04], [5.828, 1.28, 13.134], [1.589, 4.542, 15.776], [9.77, 5.313, 15.65]]}, "notes_on_the_results": {"known_limit": "Where our DFT code holds a lanthanide's 4f shell in the core, it uses pslibrary's PAW files with an added f projector. That projector was set by agreement with VASP, so a repeat in VASP isn't wholly independent. "}, "run_times": ["melt and quench of 2 cells with the learned potential PET-MAD, 64 runs (167 atoms): 2,048 to 5,146 s each on 4 vCPUs (AMD EPYC, Intel Xeon).", "r²SCAN relaxation in our DFT code, 127 runs (167 atoms): 100 to 1,174 s each on 16 vCPUs (AMD EPYC, Intel Xeon).", "HSE06 single point in our DFT code, 4 runs (167 atoms): 507 to 1,115 s each on 16 vCPUs (AMD EPYC, Intel Xeon)."]}